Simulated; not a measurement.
{"formula": "YbBiO2I", "space_group": "P2_1/m", "property": "band gap", "method": {"name": "HSE06, without phonons or spin–orbit coupling, but for the values that name the coupling", "program": "dft", "known_error": "In our tests on two compounds of divalent ytterbium, HSE06's gap without spin–orbit coupling was 0.3 and 0.85 eV narrower than the measured one."}, "notes": ["HSE06's band edges were sought on its k-mesh, at points where the ground state's bands lie at or near their edges, and where its own levels pointed to a narrower gap. So a place that symmetry doesn't fix is usually taken from those bands, and is only rough.", "The change that spin–orbit coupling makes to the gap is from HSE06 made self-consistent with it.", "HSE06 puts ytterbium's filled 4f levels too high, so a gap that starts from them is too narrow, and far too narrow with the coupling.", "Coordinates of k are in the reciprocal axes of the conventional cell.", "The remaining notes are on the crystal's structure and ground state.", "r²SCAN binds trivalent Yb too weakly, by about 0.6 eV for each Yb atom beyond its usual error, and divalent YbCl₂ by 0.4, in our tests against measurement.", "r²SCAN puts ytterbium's filled 4f states too high, so the real gap may be much wider than r²SCAN's.", "The ground state's two gaps alone don't show whether spin–orbit coupling has inverted the bands."], "caution": "Some of these results are doubtful; see the notes after them.", "values": {"band_gap_eV": 1.21, "gap_type": "direct", "valence_top_at": "near k = (0.16, 0.36, 0.23)", "conduction_bottom_at": "near k = (0.16, 0.36, 0.23)", "least_direct_gap_eV": 1.21, "band_gap_with_spin_orbit_eV": 0.55, "least_direct_gap_with_spin_orbit_eV": 0.55}, "structure": {"cell": {"a": 7.282, "b": 4.131, "c": 7.859, "beta": 104.58}, "sites": [["Yb", "2e", 0.1552, 0.25, 0.4208], ["Bi", "2e", 0.1535, 0.25, 0.904], ["O", "2e", 0.9887, 0.25, 0.1127], ["O", "2e", 0.988, 0.25, 0.6354], ["I", "2e", 0.5495, 0.25, 0.2936]], "relaxed_in": "r²SCAN", "starting_structure": "a calculated one from the Open Quantum Materials Database"}, "ground_state": {"method": "r²SCAN", "program": "dft", "energy_above_hull_meV_per_atom": 173, "band_gap_eV": 0.14, "band_gap_with_spin_orbit_eV": 0.05, "magnetic_order": "none"}, "notes_on_the_results": {"notes": ["The valence bands are as high at Γ, to within 0.01 eV.", "In so narrow a gap the coupling may have inverted the bands, which this calculation doesn't check.", "The remaining notes are on the crystal's structure and ground state.", "Another structure of this formula, one built by analogy with a form of CaBiO₂I, in space group I4mm, lies 20 meV per atom below the crystal."]}, "run_times": {"this_property": ["HSE06 single point with band energies, 3 runs (10 atoms): from 2.5 min (30 k-points, bands at 11 k-points) to 4.8 min (72 k-points, bands at 9 k-points) on 16 vCPUs (Intel Xeon), summing to 11 min.", "HSE06+SOC single point with band energies, 3 runs (10 atoms, 45 k-points): from 9.4 min (bands at 3 k-points) to 36 min (bands at 20 k-points) on 32 vCPUs (Intel Xeon), summing to 81 min.", "Together these used 46 vCPU-hours."]}}